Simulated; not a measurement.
{"formula": "(NH4)3Al2(PO4)3", "space_group": "C2/c", "property": "elastic stiffness", "method": {"name": "r²SCAN, from the stresses under small strains with the atoms relaxed, at 0 K", "program": "dft", "known_error": "In our tests of r²SCAN on semiconductors and insulators without moments, the bulk modulus was typically 6% from the measured one (167 crystals), and the shear modulus 4%, mostly too high (57)."}, "notes": ["The remaining notes are on the crystal's structure and ground state.", "The gap in r²SCAN is typically 20 to 30% too narrow, by our tests."], "caution": "Some of these results are doubtful; see the notes after them.", "values": {"bulk_modulus_GPa": null, "shear_modulus_GPa": null, "young_modulus_GPa": null, "poisson_ratio": null, "elastically_stable": null, "elastic_constants_GPa": null, "density_g_per_cm3": 2.33}, "structure": {"cell": {"a": 13.254, "b": 10.135, "c": 8.917, "beta": 110.62}, "sites": [["N", "4e", 0, 0.1087, 0.25], ["N", "8f", 0.1112, 0.2023, 0.9584], ["H", "8f", 0.0321, 0.1704, 0.9328], ["H", "8f", 0.0414, 0.0453, 0.1985], ["H", "8f", 0.0533, 0.1666, 0.3343], ["H", "8f", 0.1116, 0.2566, 0.8609], ["H", "8f", 0.1372, 0.2626, 0.0571], ["H", "8f", 0.1606, 0.1206, 0.9746], ["Al", "8f", 0.1668, 0.4234, 0.5799], ["P", "4e", 0, 0.5069, 0.25], ["P", "8f", 0.2079, 0.1214, 0.658], ["O", "8f", 0.0562, 0.4156, 0.3934], ["O", "8f", 0.0784, 0.402, 0.7069], ["O", "8f", 0.0921, 0.0921, 0.6417], ["O", "8f", 0.2122, 0.4208, 0.1758], ["O", "8f", 0.2298, 0.2701, 0.6531], ["O", "8f", 0.2326, 0.0478, 0.5243]], "relaxed_in": "r²SCAN", "starting_structure": "a measured one from the Crystallography Open Database"}, "ground_state": {"method": "r²SCAN", "program": "dft", "energy_above_hull_meV_per_atom": 0, "magnetic_order": "none"}, "notes_on_the_results": {"notes": ["A strain of about 1% moves atoms by up to 0.45 Å, too far for the stresses to be taken as linear in it, so there are no reliable elastic constants. The crystal is very soft along that motion, or unstable. Atoms of the site H3, counting that element's sites in the structure's order, move furthest, one of them roughly along [111], under the strain ε₂ = +1%, ε₄ = −1.5% (x along a and y in the plane of a and b).", "A linear fit to the stresses all the same gives, in GPa, C₁₁ = 102, C₁₂ = 41.3, C₁₃ = 43.9, C₂₂ = 102, C₂₃ = 77.1, C₃₃ = 147, C₄₄ = 17.0, C₅₅ = 42.5, C₆₆ = 23.5, C₁₅ = −14.5, C₂₅ = 15.7, C₃₅ = −5.9, C₄₆ = 7.9 (atoms relaxed under strains of about 1%, x along a and y in the plane of a and b). Hill's mean of those gives a bulk modulus of 72.7 GPa and a shear modulus of 25.2 GPa. These numbers may be far off, and don't count as results."]}, "run_times": {"this_property": ["r²SCAN relaxation in a fixed cell for the elastic constants, 8 runs (64 atoms, 36 k-points): from 28 s (6 steps) to 72 s (8 steps) on 16 vCPUs (AMD EPYC), summing to 6.5 min."]}}